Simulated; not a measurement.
{"formula": "Ta2AgZn", "space_group": "Cmm2", "property": "relaxed structure and formation energy", "method": {"name": "r²SCAN", "program": "dft", "known_error": "On alloys and other crystals with few anions or none in our tests, it missed measured formation enthalpies by 0.05 eV per atom and volumes by 1.5% on average. Its competing phases and elements may have used any of our builds. Put on one zero, their energies agreed within 0.13 meV per atom in nine of ten, but about one magnetic run in fifty ended in another state."}, "notes": ["A learned potential took the relaxation's first steps, and DFT finished it. No distortion of lower symmetry was looked for, except any that an order of spins or orbitals brings, so the crystal may be unstable against one.", "The values with spin–orbit coupling rest on a further run, with no atom moved. All the others leave it out.", "The hull is built from a list of measured and predicted phases of these elements, in the same method. Most of those were relaxed by a learned potential and then loosely by DFT, which in a few left the potential's cell as it was.", "In our tests the cohesive energies of 22 transition metals missed by 0.4 eV per atom on average, and a compound carries its elements' errors in proportion.", "The states at the Fermi level are averaged over about 0.1 eV.", "A label such as Ta1 counts that element's sites, in the structure's order.", "The formation energy is relative to bcc Ta, fcc Ag and hcp Zn.", "Our list of phases has no other structure of this formula, so none was compared."], "structure": {"cell": {"a": 3.534, "b": 4.334, "c": 8.78}, "sites": [["Ta", "2a", 0, 0, 0], ["Ta", "2b", 0, 0.5, 0.2578], ["Ag", "2a", 0, 0, 0.5222], ["Zn", "2b", 0, 0.5, 0.7572]], "relaxed_in": "r²SCAN", "before_relaxation": {"source": "a calculated one from the Alexandria database", "space_group": "Cmm2", "cell": {"a": 3.545, "b": 4.385, "c": 8.88}, "sites": [["Ta", "2a", 0, 0, 0], ["Ta", "2b", 0, 0.5, 0.2541], ["Ag", "2a", 0, 0, 0.5181], ["Zn", "2b", 0, 0.5, 0.7565]]}}, "values": {"formation_energy_eV_per_atom": 0.05, "energy_above_hull_meV_per_atom": 126, "cohesive_energy_eV_per_atom": 5.01, "band_gap_eV": 0.0, "states_at_fermi_level_per_eV_per_atom": 0.58, "unenhanced_sommerfeld_coefficient_mJ_per_K2_per_mol_of_atoms": 1.37, "density_g_per_cm3": 13.22, "volume_Å3_per_atom": 16.81, "magnetic_order": "none", "formation_energy_with_spin_orbit_eV_per_atom": 0.05, "band_gap_with_spin_orbit_eV": 0.0, "states_at_fermi_level_with_spin_orbit_per_eV_per_atom": 0.58, "dimensions_of_bonding": 3, "is_polar": true, "nearest_neighbours_Å": {"Ag–Zn": 2.72, "Ta–Zn": 2.77, "Ta–Ta": 2.8}, "neighbours": {"Ta1": "4 Zn (2 at 2.77 and 2 at 3.04 Å) and 10 Ta (8 at 2.80 to 3.13 and 2 at 3.53 Å)", "Ta2": "10 Ta (8 at 2.80 to 3.13 and 2 at 3.53 Å) and 4 Ag (2 at 2.92 and 2 at 3.18 Å)", "Ag": "4 Zn (2 at 2.72 and 2 at 2.99 Å), 4 Ag at 2.80 Å and 4 Ta (2 at 2.92 and 2 at 3.18 Å)", "Zn": "4 Ag (2 at 2.72 and 2 at 2.99 Å), 4 Ta (2 at 2.77 and 2 at 3.04 Å) and 4 Zn at 2.80 Å [cuboctahedron]"}, "lowest_mixture_of_other_formulas": [{"formula": "Ta4Zn3", "space_group": "P6/mmm", "share_of_atoms": 0.583, "formation_energy_eV_per_atom": -0.128, "structure_is_from": "Alexandria"}, {"formula": "Ag", "share_of_atoms": 0.25}, {"formula": "Ta", "space_group": "P-42_1m", "share_of_atoms": 0.167, "formation_energy_eV_per_atom": -0.01, "lies_below_the_elements_reference": true, "structure_is_from": "the Materials Project"}], "energy_above_that_mixture_meV_per_atom": 126}, "notes_on_the_results": {"notes": ["No lower state came from starting with parallel spins."]}, "run_times": {"relaxation_and_ground_state": ["The learned potential PET-MAD, first guess at the structure, which DFT may not use (4 atoms): 9 s on 4 vCPUs (AMD EPYC).", "r²SCAN single point, 4 runs (4 atoms): from 4 s (484 k-points, light settings) to 7 s (484 k-points, spin-polarised, light settings) on 4 vCPUs (AMD EPYC), summing to 22 s.", "r²SCAN relaxation (4 atoms, 576 k-points, 6 steps): 9 s on 4 vCPUs (AMD EPYC).", "r²SCAN relaxation (4 atoms, 3,200 k-points, 8 steps): 34 s on 16 vCPUs (Intel Xeon).", "r²SCAN single point with band energies (4 atoms, 726 k-points, bands at 553 k-points): 10 s on 4 vCPUs (AMD EPYC).", "r²SCAN single point with density of states (4 atoms, 3,087 k-points): 9 s on 16 vCPUs (AMD EPYC).", "r²SCAN+SOC single point with density of states (4 atoms, 3,087 k-points): 63 s on 16 vCPUs (Intel Xeon).", "Together these used 32 vCPU-minutes."]}}